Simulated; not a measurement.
{"formula": "La6Ag5Sb", "space_group": "Immm", "property": "magnetic ground state among collinear orders", "method": {"name": "r²SCAN", "program": "dft", "known_error": "On metals with no moment on V to Ni or in an f shell in our tests, it told rightly whether a magnet has a net moment or is an antiferromagnet in 4 of 7, gave moments to 7 of 18 that have no magnetic order, and made weak magnets' moments several times too large. Its competing phases and elements may have used any of our builds. Put on one zero, their energies agreed within 0.13 meV per atom in nine of ten, but about one magnetic run in fifty ended in another state."}, "notes": ["The moments are spins alone, and a site's is that within a sphere whose radius is about 0.4 of its atom's shortest bond.", "A label such as La1 counts that element's sites, in the structure's order.", "The values with spin–orbit coupling rest on a further run, with no atom moved and the spins started along c. All the others leave it out.", "The polarisation is averaged over about 0.1 eV."], "caution": "Some of these results are doubtful; see the notes after them.", "structure": {"cell": {"a": 5.382, "b": 7.73, "c": 16.347}, "sites": [["La", "4g", 0, 0.249, 0], ["La", "8l", 0, 0.2502, 0.3334], ["Ag", "2b", 0, 0.5, 0.5], ["Ag", "4i", 0, 0, 0.1686], ["Ag", "4j", 0.5, 0, 0.3238], ["Sb", "2c", 0.5, 0.5, 0]], "relaxed_in": "r²SCAN", "starting_structure": "a calculated one from the Alexandria database"}, "values": {"magnetic_order": "ferromagnetic", "kind_of_order_is_decided_in_this_method": false, "net_moment_μB_per_formula_unit": 1.99, "magnetisation_T": 0.068, "site_moments_μB": {"La1": 0.21, "La2": 0.12, "Ag1": 0.03}, "spin_polarisation_at_fermi_level_percent": 32, "with_spin_orbit": {"sizes_of_spin_moments_μB": {"La": 0.14}, "net_spin_moment_μB_per_formula_unit": 1.9}, "without_it_on_the_same_k_points": {"sizes_of_spin_moments_μB": {"La": 0.14}, "net_spin_moment_μB_per_formula_unit": 1.95}, "list_of_orders": [{"order": "parallel spins", "energy_meV_per_magnetic_atom": 0}, {"order": "spins opposed in none of the La1–La1 pairs at 3.85 Å, none at 5.38 Å and all at 8.61 Å", "energy_meV_per_magnetic_atom": 2.2}, {"order": "spins opposed in none of the La1–La1 pairs at 3.85 Å, all at 5.38 Å and half at 8.61 Å", "energy_meV_per_magnetic_atom": 4.3}, {"order": "spins opposed in all of the La1–La1 pairs at 3.85 Å, none at 5.38 Å and half at 8.61 Å", "energy_meV_per_magnetic_atom": 4.6}]}, "ground_state": {"method": "r²SCAN", "program": "dft", "energy_above_hull_meV_per_atom": 55}, "notes_on_the_results": {"notes": ["By their coarse meshes of k-points, the list's energies can be several meV off.", "The magnetic order is undecided, since the lowest states are too close to rank with confidence. One of them has opposed spins and no net moment, and the values are for another. DFT often gives a metal weak moments that the real one lacks, so this one's may not be real.", "This is the lowest state found from 11 collinear starts. The list's distances and energies, per La, are from rougher runs with fewer k-points, on the structure relaxed from parallel spins. With the full k-points, and relaxed only where that promised a gain, the best other state lies 2.0 meV per La higher. The list leaves out the state without moments, which lies at +8.3."]}}